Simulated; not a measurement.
{"formula": "HfNBr", "space_group": "R-3m", "property": "effective masses", "method": {"name": "r²SCAN+rVV10 without spin–orbit coupling or phonons, as the bare bands' conductivity masses, averaged over each edge's carriers at 300 K", "program": "The DFT code and BoltzTraP2 26.3.1", "known_error": "In our tests against HSE06 with spin–orbit coupling, r²SCAN's mean masses were 8% off for the electrons of 12 semiconductors and 13% off for the holes of nine, which were mostly too light."}, "notes": ["A carrier's mass is the harmonic mean over directions.", "The distance to the next band is the least at one k-point, among the states within 0.1 eV of the edge.", "Coordinates of k are in the reciprocal axes of the conventional cell.", "The remaining notes are on the crystal's structure and ground state.", "The gap in r²SCAN+rVV10 is typically 20 to 30% too narrow, by our tests."], "values": {"electron_mass_mₑ": 0.89, "electron_masses_by_direction_mₑ": {"in the ab plane": 0.6, "along c": 30}, "electron_density_of_states_mass_mₑ": 3.0, "effective_density_of_conduction_states_at_300_K_per_cm3": 1.3e+20, "conduction_bottom_at": "near k = (0.34, 0.33, 0.5)", "distance_to_the_next_conduction_band_eV": 1.26, "hole_mass_mₑ": 1.0, "hole_masses_by_direction_mₑ": {"in the ab plane": 1.9, "along c": 0.56}, "hole_density_of_states_mass_mₑ": 1.4, "effective_density_of_valence_states_at_300_K_per_cm3": 4.1e+19, "valence_top_at": "Γ", "distance_to_the_next_valence_band_eV": 0.7}, "structure": {"cell": {"a": 3.603, "c": 29.341}, "sites": [["Hf", "6c", 0, 0, 0.2107], ["N", "6c", 0, 0, 0.1373], ["Br", "6c", 0, 0, 0.3887]], "relaxed_in": "r²SCAN+rVV10", "starting_structure": "a calculated one from the Materials Project"}, "ground_state": {"method": "r²SCAN+rVV10", "program": "dft", "energy_above_hull_meV_per_atom": 0, "magnetic_order": "none"}, "run_times": {"this_property": ["r²SCAN+rVV10 single point with band energies, 3 runs (6 atoms, 100 k-points): from 4 s (bands at 1 k-point) to 12 s (bands at 182 k-points) on 4 vCPUs (AMD EPYC), summing to 23 s.", "r²SCAN+rVV10 single point with band energies, 3 runs (6 atoms, 100 k-points): from 7 s (bands at 320 k-points) to 8 s (bands at 246 k-points) on 16 vCPUs (AMD EPYC), summing to 22 s.", "BoltzTraP2, band interpolation and Boltzmann transport (6 atoms, 2 bands, 454 irreducible k-points): 5 s on 4 vCPUs (Intel Xeon).", "Together these used 7.7 vCPU-minutes."]}}